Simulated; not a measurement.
{"formula": "Sc2Fe2Ga2C", "space_group": "C2/m", "property": "altermagnetism and spin splitting", "method": {"name": "r²SCAN", "program": "dft", "known_error": "Its classing of a given order agreed with a second analysis for all 137 antiferromagnets in our tests, so it is as sure as the calculated order and structure."}, "notes": ["The remaining notes are on the crystal's structure and ground state.", "r²SCAN puts the magnetic metals Cr, Fe and Co too low in energy beside many of their compounds, so one that has been made can seem unstable, most of all where that element is among its competing phases.", "r²SCAN can give a metal moments that are too large, or that the real one lacks, and can choose the wrong order."], "values": {"is_altermagnet": false, "largest_spin_moment_within_a_sphere_μB": 2.18}, "structure": {"cell": {"a": 10.618, "b": 3.371, "c": 7.031, "beta": 123.85}, "sites": [["Sc", "4i", 0.4383, 0, 0.7357], ["Fe", "4i", 0.1952, 0, 0.065], ["Ga", "4i", 0.139, 0, 0.6553], ["C", "2a", 0, 0, 0]], "relaxed_in": "r²SCAN", "starting_structure": "a calculated one from the Alexandria database"}, "ground_state": {"method": "r²SCAN", "program": "dft", "energy_above_hull_meV_per_atom": 8, "magnetic_order": "antiferromagnetic"}, "notes_on_the_results": {"notes": ["In the calculated order, spins are parallel out to 3.37 Å, and opposed in all of the Fe–Fe pairs at 3.72 Å and in all at 5.02 Å. The real crystal's pattern can be another.", "It isn't an altermagnet, since a translation takes one spin's atoms to the other's, which makes the two spins' bands the same at every k-point. None of the orders that were searched is one."]}}